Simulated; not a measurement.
{"formula": "Hg3SbBr3", "space_group": "Pm", "property": "spin–orbit splittings at the band edges", "method": {"name": "r²SCAN with spin–orbit coupling", "program": "dft", "known_error": "In our tests on 11 semiconductors with no atom heavier than tellurium, r²SCAN's split-off energies were typically 5% under the measured ones (in Carrier and Wei, arXiv:cond-mat/0403409), while its gaps are usually too narrow, and its spin splittings have had only one test against measurement (Sakano et al., arXiv:1205.3005)."}, "notes": ["The bands, and so the gap, were made self-consistent with spin–orbit coupling, with no atom moved.", "Coordinates of k are in the reciprocal axes of the conventional cell."], "caution": "The crystal's structure or ground state is in some doubt; see the notes after the results.", "values": {"r²SCAN_gap_without_the_coupling_eV": 0.7, "r²SCAN_gap_with_the_coupling_eV": 0.72, "valence_top_at": "near k = (0, 0.01, 0)", "conduction_bottom_at": "near k = (0, 0.01, 0)", "valence_spin_splitting_meV": 10, "valence_spin_splitting_coefficient_α_eV_Å": 0.75, "conduction_spin_splitting_meV": 8, "conduction_spin_splitting_coefficient_α_eV_Å": 0.58}, "structure": {"cell": {"a": 7.151, "b": 4.864, "c": 6.947, "beta": 76.88}, "sites": [["Hg", "1a", 0, 0, 0], ["Hg", "1a", 0.5576, 0, 0.8909], ["Hg", "1b", 0.2362, 0.5, 0.5366], ["Sb", "1a", 0.2871, 0, 0.6849], ["Br", "1a", 0.6642, 0, 0.2375], ["Br", "1b", 0.1882, 0.5, 0.1672], ["Br", "1b", 0.7938, 0.5, 0.7483]], "relaxed_in": "r²SCAN+rVV10", "starting_structure": "a guess, made by putting other elements into a structure that a learned potential had relaxed, and scaling its cell"}, "ground_state": {"method": "r²SCAN+rVV10", "program": "dft", "energy_above_hull_meV_per_atom": 78, "magnetic_order": "none"}, "notes_on_the_results": {"notes": ["Without the coupling, neither edge is a threefold level that lies clear of the other bands, so no split-off energy is given.", "Spins at the valence edge: the band's two branches lie 10 meV apart. The edge lies 0.007 Å⁻¹ from Γ, where time reversal makes them meet, and 1.6 meV higher than the band there. Near Γ they part by 2αk, with a linear coefficient α of 0.75 eV Å along [0 1 0] and next to nothing across it. The spins keep mostly to one axis, roughly along [1 0 −3]. Their component along it makes up 99% of their squared length, with each direction of k weighted by its splitting squared. Rashba's pattern makes up 52% of the spins' squared length, with the same weights.", "Spins at the conduction edge: the band's two branches lie 7.8 meV apart. The edge lies 0.007 Å⁻¹ from Γ, where time reversal makes them meet, and under 1 meV lower than the band there. Near Γ they part by 2αk, with a linear coefficient α of 0.58 eV Å along [0 1 0], 0.16 along [3 0 −2], and next to nothing at right angles to both. The spins keep mostly to one axis, roughly along [1 0 −1]. Their component along it makes up 93% of their squared length, with each direction of k weighted by its splitting squared. Rashba's pattern makes up 25% of the spins' squared length, with the same weights.", "The remaining notes are on the crystal's structure and ground state.", "The crystal's relaxation moved far from the starting structure.", "At its size, the gap in r²SCAN+rVV10 is typically 20 to 40% too narrow, by our tests, and can be under half the real one."]}, "run_times": {"this_property": ["r²SCAN single point, 2 runs (7 atoms): 15 s (40 k-points) and 31 s (168 k-points) on 4 vCPUs (Intel Xeon).", "r²SCAN single point with band energies (7 atoms, 120 k-points, bands at 164 k-points): 6 s on 16 vCPUs (AMD EPYC).", "r²SCAN single point with band energies (7 atoms, 120 k-points, bands at 5 k-points): 16 s on 4 vCPUs (Intel Xeon).", "r²SCAN+SOC single point with band energies (7 atoms, 60 k-points, with a search for the band edges over many further k-points): 78 s on 16 vCPUs (Intel Xeon).", "Together these used 27 vCPU-minutes."]}}